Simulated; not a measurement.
{"formula": "CeFe4P12", "space_group": "Im-3", "property": "the gap and the moments in a hybrid functional", "method": {"name": "a hybrid functional, starting from the crystal as relaxed in r²SCAN", "program": "dft", "settings": {"hybrid": "r2SCAN0"}, "run_in": "r²SCAN0", "as_run": ["The DFT code calculated the crystal as relaxed in r²SCAN, with no atom moved, in r²SCAN0, which has 25% exact exchange at every range, with the rest of exchange and correlation from r²SCAN."], "in_general": "Bands and any moments are made self-consistent in the hybrid from the ground state's magnetic order, with atoms held and without spin–orbit coupling. The less a crystal screens, the more exact exchange it needs. In our tests against 125 nonmagnetic solids' measured gaps, HSE06 was mostly nearer where PBE0 gave under 5 eV, which averaged 0.5 too wide. PBE0 was nearer above. Beyond 6.5 eV both fell short. The DFT code gives the levels and the moments, and our own scripts find the band edges among them.", "caveats": ["If this gap lies between the filled and the empty d levels of Fe, a hybrid may overstate it, since in pyrite HSE06 sets such levels over 1 eV farther apart than GW does (Zhang and Jiang, 2021, Front. Chem. 9, 747972)."]}, "notes": ["The DFT code calculated the crystal as relaxed in r²SCAN, with no atom moved, in r²SCAN0, which has 25% exact exchange at every range, with the rest of exchange and correlation from r²SCAN."], "values": {"band_gap_by_r²SCAN0_in_eV": 1.87}, "structure": {"cell": {"a": 7.761}, "sites": [["Ce", "2a", 0, 0, 0], ["Fe", "8c", 0.25, 0.25, 0.25], ["P", "24g", 0, 0.151, 0.3513]], "relaxed_in": "r²SCAN", "starting_structure": "a calculated one from the Materials Project"}, "notes_on_the_results": {"notes": ["Band gap (r²SCAN0): 1.87 eV, indirect, from Γ to H. The least direct gap is 2.35 eV, at Γ. If this gap lies between the filled and the empty d levels of Fe, a hybrid may overstate it, since in pyrite HSE06 sets such levels over 1 eV farther apart than GW does (Zhang and Jiang, 2021, Front. Chem. 9, 747972). r²SCAN's own gap is 0.55 eV, from Γ to a point near k = (0.46, 0, 0.32), and its least direct gap is 0.60 eV. Here k is in the reciprocal axes of the conventional cell."]}, "run_times": {"this_calculation": ["r²SCAN0 single point (17 atoms, 4×4×4 k-mesh): 39 s on 16 vCPUs (AMD EPYC).", "r²SCAN0 single point with band energies (17 atoms, 4×4×4 k-mesh, bands at 1 k-point): 38 s on 16 vCPUs (AMD EPYC).", "Together these used 21 vCPU-minutes."]}}